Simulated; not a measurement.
{"formula": "Co2TeSe3", "space_group": "C2/m", "property": "relaxed structure and formation energy", "method": {"name": "r²SCAN+rVV10", "program": "dft", "known_error": "On layered crystals in our tests, it missed measured formation enthalpies by 0.08 eV per atom and volumes by 1.9% on average. Its competing phases and elements may have used any of our builds. Put on one zero, their energies agreed within 0.13 meV per atom in nine of ten, but about one magnetic run in fifty ended in another state."}, "notes": ["A learned potential took the relaxation's first steps, and DFT finished it. No distortion of lower symmetry was looked for, except any that an order of spins or orbitals brings, so the crystal may be unstable against one.", "The values with spin–orbit coupling rest on a further run, with no atom moved. All the others leave it out.", "The hull is built from a list of measured and predicted phases of these elements, in the same method. Most of those were relaxed by a learned potential and then loosely by DFT, which in a few left the potential's cell as it was.", "In our tests the cohesive energies of 22 transition metals missed by 0.4 eV per atom on average, and a compound carries its elements' errors in proportion.", "The states at the Fermi level are averaged over about 0.1 eV.", "A label such as Co1 counts that element's sites, in the structure's order.", "Our list of phases has no other structure of this formula, so none was compared."], "values": {"formation_energy_eV_per_atom": -0.27, "energy_above_hull_meV_per_atom": 51, "cohesive_energy_eV_per_atom": 3.7, "band_gap_eV": 0.0, "states_at_fermi_level_per_eV_per_atom": 0.48, "unenhanced_sommerfeld_coefficient_mJ_per_K2_per_mol_of_atoms": 1.14, "density_g_per_cm3": 7.04, "volume_Å3_per_atom": 18.97, "magnetic_order": "none", "formation_energy_with_spin_orbit_eV_per_atom": -0.271, "band_gap_with_spin_orbit_eV": 0.0, "states_at_fermi_level_with_spin_orbit_per_eV_per_atom": 0.49, "dimensions_of_bonding": 2, "is_polar": false, "nearest_neighbours_Å": {"Co–Se": 2.34, "Co–Te": 2.51}, "neighbours": {"Co1": "5 Se (3 at 2.36 and 2 at 2.38 Å) and 1 Te at 2.51 Å [CoSe₅Te octahedron, angles 84 to 97°]", "Co2": "4 Se (3 at 2.34 and 1 at 2.40 Å) and 2 Te at 2.53 Å [CoSe₄Te₂ octahedron, angles 83 to 98°]", "Te": "3 Co (1 at 2.51 and 2 at 2.53 Å)", "Se1": "3 Co (2 at 2.38 and 1 at 2.40 Å)", "Se2": "3 Co at 2.36 Å", "Se3": "3 Co at 2.34 Å"}, "shortest_distances_of_other_pairs_Å": {"Co–Co": 3.31}, "lowest_mixture_of_other_formulas": [{"formula": "CoSe2", "space_group": "Pnnm", "share_of_atoms": 0.75, "formation_energy_eV_per_atom": -0.363, "structure_is_from": "the Materials Project"}, {"formula": "CoTe2", "space_group": "Pnnm", "share_of_atoms": 0.25, "formation_energy_eV_per_atom": -0.192, "structure_is_from": "the Materials Project"}], "energy_above_that_mixture_meV_per_atom": 51}, "structure": {"cell": {"a": 12.174, "b": 3.525, "c": 12.194, "beta": 119.51}, "sites": [["Co", "4i", 0.2438, 0, 0.1188], ["Co", "4i", 0.2486, 0, 0.614], ["Te", "4i", 0.1152, 0, 0.2286], ["Se", "4i", 0.1451, 0, 0.7384], ["Se", "4i", 0.3686, 0, 0.0201], ["Se", "4i", 0.3722, 0, 0.516]], "relaxed_in": "r²SCAN+rVV10", "before_relaxation": {"source": "a calculated one from the Alexandria database", "space_group": "C2/m", "cell": {"a": 12.303, "b": 3.572, "c": 12.292, "beta": 119.22}, "sites": [["Co", "4i", 0.2408, 0, 0.1168], ["Co", "4i", 0.2494, 0, 0.6128], ["Te", "4i", 0.1157, 0, 0.2304], ["Se", "4i", 0.1507, 0, 0.7422], ["Se", "4i", 0.369, 0, 0.0213], ["Se", "4i", 0.3719, 0, 0.5138]]}}, "notes_on_the_results": {"notes": ["Through its 1 Te and 5 Se, Co1 shares edges with 6 Co. Through its 2 Te and 4 Se, Co2 shares edges with 6 Co.", "The strongest bonds, judged by their lengths, form layers, and the shortest contact between those is Se–Se at 3.32 Å.", "The formation energy is relative to ferromagnetic fcc Co (lower in r²SCAN+rVV10 than its usual form), trigonal Te and trigonal Se.", "No lower state came from starting with parallel or opposed spins."]}, "run_times": {"relaxation_and_ground_state": ["The learned potential PET-OMat, first guess at the structure, which DFT may not use (12 atoms): 8 s on 4 vCPUs (AMD EPYC).", "r²SCAN+rVV10 single point (12 atoms, 54 k-points, spin-polarised): 21 s on 4 vCPUs (AMD EPYC).", "r²SCAN+rVV10 single point, 22 runs (light settings): from 10 s (12 atoms, 240 k-points) to 77 s (24 atoms, 120 k-points, spin-polarised) on 16 vCPUs (AMD EPYC), summing to 11 min.", "r²SCAN+rVV10 relaxation, 2 runs (12 atoms): 34 s (225 k-points, 8 steps) and 34 s (384 k-points, 6 steps) on 16 vCPUs (AMD EPYC).", "r²SCAN+rVV10 single point with band energies (12 atoms, 240 k-points, bands at 283 k-points): 23 s on 16 vCPUs (AMD EPYC).", "r²SCAN+rVV10 single point with density of states (12 atoms, 135 k-points, 1,080-point k-mesh for the density of states): 15 s on 16 vCPUs (AMD EPYC).", "r²SCAN+rVV10+SOC single point with density of states (12 atoms, 135 k-points, 1,080-point k-mesh for the density of states): 69 s on 16 vCPUs (AMD EPYC).", "Together these used 3.9 vCPU-hours."]}}